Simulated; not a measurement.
{"film": "amorphous GeSe", "guest": "Ru", "charge": "+1", "method": "Plane-wave PAW DFT in our DFT code, at Γ, in fixed periodic cells with one added atom of the guest. Many starts were proposed by a learned potential, and r²SCAN found every structure here, with a cutoff of 330 eV, coarse grids and a held total spin. Energies are single points at those structures, with a free spin and the program's search for lower electronic states, in r²SCAN, r²SCAN+rVV10 and PBEsol at 570 eV, and in HSE06 and DD-PBE0 at 510 eV. (The cutoffs are smooth, and the program's warnings quote their upper ends, 10% higher.) Another method may prefer another site, spin or path than r²SCAN's. DD-PBE0 is PBE0 with 1/ε∞ of exact exchange, here 0.11. A full shell with a wide gap was tested for a magnetic state only in r²SCAN. There is no spin–orbit coupling, and no thermal or zero-point term. A cell's highest filled and lowest empty Kohn–Sham levels are given where they lie at the guest, shifted for its images, which can put them outside the gap.", "cells": "The film is modelled by 6 periodic cells, with no surface, which were chosen from 10 for a low energy and a wide gap. First a learned NEP potential quenched them from the melt at a median rate of about 0.5 K/ps under 0.3 GPa, and the learned PET-MAD-S 1.6 annealed those. r²SCAN, in an earlier build of our DFT code, then aged each by keeping whichever of over 100 local disturbances lowered it, and r²SCAN+rVV10 relaxed it to zero stress. This record uses 2 of them.", "check_against_measurements": "This film and charge haven't been checked. In the method's main check, which it missed, singly charged ions' barriers in SiO₂ and As₂Se₃ were about a quarter too low. Six looser comparisons were from 56% too low to 31% too high, and four disputed or doubtful measurements were missed by factors of 2 to 9.", "known_errors": "Cells' barriers scatter by a median 21% of their mean. A missed chain leaves a barrier too high, and a missed site too low. Searched twice as hard from another seed, 11 barriers under 2.8 eV moved by a mean of 7% (37% at worst). Higher ones are usually too high: 11 moved by a mean of 12% (39% at worst), mostly downwards. The RPA, at r²SCAN's structures, differed from 113 full shells' barriers by a mean of 4%, and VASP's r²SCAN from 14 barriers by 1%. In cells four times as large, 9 barriers at charge +1 moved by a mean of 1.4%, and 3 other saddles weren't found again. Real films have rarer and deeper traps, and other defects, than a few small cells do.", "film_alone": {"atoms_in_a_cell": {"Ge": 52, "Se": 52}, "density_g_per_cm3": 4.72, "r²SCAN_permittivity_at_Γ_as_a_median_of_three_cells": {"static": 15.19, "optical": 8.98}, "gap_at_Γ_eV": {"r²SCAN": 0.98, "r²SCAN+rVV10": 0.97, "PBEsol": 0.78, "HSE06": 1.33, "DD-PBE0": 1.3}}, "definitions": "A cell's barrier is the highest top on the lowest chain of hops found that takes the guest from its lowest site to a site at least 10 Å away, and counts from the lowest site. The search, in r²SCAN, pulled the guest from the low sites in many directions, ran elastic bands between some of them, converged the saddles that mattered, and relaxed to both sides of each. The other methods were run only at the first site and r²SCAN's one or two highest tops, so they can miss their own highest. It's that atom's own barrier, with no field and no other defect. The charge is the whole cell's, and the barrier has no correction for its images. The film's strain energy is that of its atoms as they stand, with the guest taken away, over the untouched film. Its lasting change compares the last site with the first, each emptied and relaxed. Two of the film's atoms count as bonded up to 0.33 Å over their covalent radii's sum, unless both are Si, Ge, B or P and they share two or more N, O or C neighbours. A bond is listed as broken or made only if their distance also changes by over 0.5 Å, and a metal's contacts with metals, Si or Ge aren't listed.", "mean_barrier_eV": {"r²SCAN": 2.68, "r²SCAN+rVV10": 2.65, "PBEsol": 2.41, "HSE06": 2.71, "DD-PBE0": 2.56}, "methods_spread_percent_of_r²SCAN's": 11, "methods_agree_on_the_cells'_order": true, "rates": {"about": "log₁₀ of the rate a second of such a move, from each method's mean barrier, with an assumed prefactor of 10¹³ a second, no field, and the film and the charge unchanged. An error of 0.2 eV is 1.5 powers of ten at 400 °C.", "100 °C": {"r²SCAN": -23.2, "r²SCAN+rVV10": -22.8, "PBEsol": -19.5, "HSE06": -23.6, "DD-PBE0": -21.6, "r²SCAN's_slowest_and_fastest_cells": [-28.6, -17.7]}, "400 °C": {"r²SCAN": -7.1, "r²SCAN+rVV10": -6.8, "PBEsol": -5.0, "HSE06": -7.3, "DD-PBE0": -6.2, "r²SCAN's_slowest_and_fastest_cells": [-10.0, -4.0]}}, "by_cell": {"cell 1": {"search": "9 paths that a learned potential proposed, 227 pulls (60 of them drawing together atoms of the film that had lost a bond) and 15 bands met 228 sites and 36 converged saddles, in 16,476 force calls, of which the last 4,395 gained little or nothing.", "barrier_eV": {"r²SCAN": 2.28, "r²SCAN+rVV10": 2.24, "PBEsol": 2.24, "HSE06": 2.35, "DD-PBE0": 2.26}, "r²SCAN": {"lowest_site": {"film's_bonds_changed": {"broken": {"Ge–Se": 4, "Ge–Ge": 2}, "made": {"Ge–Ge": 1, "Ge–Se": 3}}, "neighbours_Å": "Ge 2.39, Ge 2.42, Ge 2.47, Se 2.49, Se 2.53, Se 2.57", "guest's_Bader_charge_e": 0.04, "cell's_moment_μB": 1.0, "guest's_Hirshfeld_moment_μB": 0.01, "film's_strain_energy_eV": 1.67, "atoms_within_3.6_Å_of_the_guest_xyz": "Ge 2.25 0.81 0.05; Ge -0.43 2.38 -0.12; Ge -2.10 -1.27 0.32; Se -0.03 0.35 2.46; Se 0.07 0.01 -2.53; Se 1.07 -2.34 0.00; Ge 3.23 -1.37 0.59"}, "highest_top": {"distance_from_the_lowest_site_Å": 5.6, "film's_bonds_changed_since_then": {"broken": {"Ge–Ge": 1, "Ge–Se": 5}, "made": {"Ge–Se": 5, "Ge–Ge": 1}}, "neighbours_Å": "Ge 2.36, Ge 2.42, Se 2.46, Ge 2.50, Se 2.77, Se 3.06", "guest's_Bader_charge_e": -0.0, "cell's_moment_μB": 1.0, "guest's_Hirshfeld_moment_μB": 0.77, "film's_strain_energy_eV": 1.63, "atoms_within_3.6_Å_of_the_guest_xyz": "Ge 2.00 1.06 0.70; Ge 1.41 -1.92 -0.41; Se -2.13 -1.20 0.29; Ge -1.05 -0.12 2.26; Se -1.31 1.22 -2.11; Se 0.05 -1.90 -2.39; Ge -3.22 0.68 -0.75"}, "hops": [{"top_eV": 2.02, "neighbours_at_the_top_Å": "Ge 2.39, Ge 2.41, Se 2.50, Ge 2.59, Se 2.61, Se 2.65", "next_site_eV": 0.85, "neighbours_there_Å": "Ge 2.39, Ge 2.40, Ge 2.42, Ge 2.52, Se 2.62, Se 2.71, Se 2.80", "guest_moves_Å": 3.5, "film's_largest_move_Å": 1.9, "lesser_sites_passed": 5}, {"top_eV": 2.28, "neighbours_at_the_top_Å": "Ge 2.36, Ge 2.42, Se 2.46, Ge 2.50, Se 2.77, Se 3.06", "next_site_eV": 0.95, "neighbours_there_Å": "Ge 2.43, Ge 2.43, Se 2.59, Se 2.59, Ge 2.59, Se 2.71, Se 2.80, Ge 2.94", "guest_moves_Å": 3.7, "film's_largest_move_Å": 1.4, "lesser_sites_passed": 6}, {"top_eV": 2.01, "top_is": "the highest point of a pull or a band, as no saddle converged", "neighbours_at_the_top_Å": "Ge 2.41, Ge 2.52, Se 2.54, Ge 2.55, Se 2.63, Se 2.77, Se 2.78", "next_site_eV": 1.01, "neighbours_there_Å": "Ge 2.37, Ge 2.48, Se 2.50, Se 2.53, Se 2.55, Se 2.68", "guest_moves_Å": 1.3, "film's_largest_move_Å": 1.1, "lesser_sites_passed": 1}, {"top_eV": 2.07, "top_is": "the highest point of a pull or a band, as no saddle converged", "neighbours_at_the_top_Å": "Ge 2.39, Se 2.40, Se 2.45, Se 2.51", "next_site_eV": 0.89, "neighbours_there_Å": "Se 2.37, Se 2.40, Ge 2.40, Se 2.49, Se 2.56", "guest_moves_Å": 2.3, "film's_largest_move_Å": 1.2}, {"top_eV": 1.69, "neighbours_at_the_top_Å": "Ge 2.40, Se 2.46, Se 2.48, Se 2.54, Se 2.75, Ge 3.13", "next_site_eV": 1.13, "neighbours_there_Å": "Ge 2.37, Se 2.47, Se 2.52, Ge 2.52, Se 2.66, Se 2.69", "guest_moves_Å": 1.2, "film's_largest_move_Å": 1.0}, {"top_eV": 1.63, "neighbours_at_the_top_Å": "Ge 2.36, Se 2.45, Se 2.49, Se 2.50, Ge 2.51", "next_site_eV": 1.59, "neighbours_there_Å": "Ge 2.39, Se 2.49, Se 2.50, Ge 2.56, Se 2.56, Ge 2.85", "guest_moves_Å": 0.9, "film's_largest_move_Å": 1.3}], "film's_bonds_changed_at_the_end": {"broken": {"Ge–Ge": 1, "Ge–Se": 5}, "made": {"Ge–Se": 5, "Ge–Ge": 2}}, "lasting_change_in_the_film_eV": 0.12}}, "cell 2": {"search": "17 paths that a learned potential proposed, 915 pulls (362 of them drawing together atoms of the film that had lost a bond) and 26 bands met 748 sites and 102 converged saddles, in 63,693 force calls, of which the last 15,152 gained little or nothing. It had gone on from a lower site that was found after it first ended.", "barrier_eV": {"r²SCAN": 3.08, "r²SCAN+rVV10": 3.05, "PBEsol": 2.57, "HSE06": 3.07, "DD-PBE0": 2.85}, "r²SCAN": {"lowest_site": {"film's_bonds_changed": {"broken": {"Ge–Se": 14, "Ge–Ge": 2}, "made": {"Ge–Se": 13, "Ge–Ge": 2}}, "neighbours_Å": "Ge 2.35, Ge 2.41, Ge 2.49, Ge 2.49, Se 2.54, Se 2.57", "guest's_Bader_charge_e": -0.09, "cell's_moment_μB": 1.0, "guest's_Hirshfeld_moment_μB": 0.01, "film's_strain_energy_eV": 1.2, "atoms_within_3.6_Å_of_the_guest_xyz": "Ge 2.33 -0.30 -0.17; Ge -0.52 0.54 -2.29; Ge -0.37 -2.40 -0.54; Ge 0.36 2.41 0.54; Se -2.37 0.40 0.81; Se 0.25 -0.53 2.50"}, "highest_top": {"distance_from_the_lowest_site_Å": 4.6, "film's_bonds_changed_since_then": {"broken": {"Ge–Ge": 3, "Ge–Se": 12}, "made": {"Ge–Se": 14, "Ge–Ge": 3}}, "neighbours_Å": "Ge 2.36, Ge 2.46, Se 2.54, Se 2.60, Se 2.62, Se 2.81, Ge 2.88", "guest's_Bader_charge_e": 0.19, "cell's_moment_μB": 1.0, "guest's_Hirshfeld_moment_μB": 0.52, "film's_strain_energy_eV": 2.15, "atoms_within_3.6_Å_of_the_guest_xyz": "Ge -0.47 -0.37 -2.28; Ge -2.34 -0.73 -0.13; Se -0.09 -1.15 2.26; Se 2.58 0.04 0.33; Se 0.27 1.88 -1.82; Se -1.67 2.16 0.67; Ge 1.78 -2.11 -0.85; Ge 2.17 -0.43 2.67"}, "hops": [{"top_eV": 3.06, "top_is": "the highest point of a pull or a band, as no saddle converged", "neighbours_at_the_top_Å": "Ge 2.40, Ge 2.46, Se 2.48, Se 2.53, Se 2.53, Ge 2.57, Se 3.12", "next_site_eV": 1.29, "neighbours_there_Å": "Ge 2.44, Ge 2.44, Ge 2.44, Se 2.46, Se 2.50, Ge 2.54", "guest_moves_Å": 1.8, "film's_largest_move_Å": 2.2, "lesser_sites_passed": 8}, {"top_eV": 2.86, "neighbours_at_the_top_Å": "Ge 2.44, Ge 2.49, Se 2.50, Ge 2.53, Se 2.62, Ge 2.64, Ge 2.69", "next_site_eV": 1.12, "neighbours_there_Å": "Ge 2.36, Ge 2.38, Ge 2.47, Se 2.49, Ge 2.50, Se 2.58", "guest_moves_Å": 3.0, "film's_largest_move_Å": 1.4, "lesser_sites_passed": 9}, {"top_eV": 2.85, "top_is": "the highest point of a pull or a band, as no saddle converged", "neighbours_at_the_top_Å": "Ge 2.34, Ge 2.42, Ge 2.45, Se 2.46, Se 2.90", "next_site_eV": 1.84, "neighbours_there_Å": "Ge 2.35, Ge 2.41, Se 2.42, Se 2.49, Ge 2.49", "guest_moves_Å": 1.0, "film's_largest_move_Å": 1.2}, {"top_eV": 3.08, "neighbours_at_the_top_Å": "Ge 2.36, Ge 2.46, Se 2.54, Se 2.60, Se 2.62, Se 2.81, Ge 2.88", "next_site_eV": 2.29, "neighbours_there_Å": "Se 2.37, Ge 2.40, Se 2.52, Se 2.52, Se 2.72, Se 2.87", "guest_moves_Å": 2.4, "film's_largest_move_Å": 2.0, "lesser_sites_passed": 3}, {"top_eV": 3.06, "neighbours_at_the_top_Å": "Ge 2.40, Se 2.41, Se 2.49, Se 2.50, Se 2.65", "next_site_eV": 1.94, "neighbours_there_Å": "Se 2.46, Ge 2.51, Se 2.51, Se 2.55, Ge 2.58, Se 2.59", "guest_moves_Å": 3.1, "film's_largest_move_Å": 3.0, "lesser_sites_passed": 4}, {"top_eV": 2.63, "neighbours_at_the_top_Å": "Se 2.42, Ge 2.44, Ge 2.55, Ge 2.58, Se 2.59, Se 2.64", "next_site_eV": 2.46, "neighbours_there_Å": "Ge 2.44, Ge 2.44, Se 2.44, Se 2.57, Se 2.60, Ge 2.60", "guest_moves_Å": 1.6, "film's_largest_move_Å": 1.6, "lesser_sites_passed": 1}], "film's_bonds_changed_at_the_end": {"broken": {"Ge–Ge": 5, "Ge–Se": 8}, "made": {"Ge–Se": 12, "Ge–Ge": 3}}, "lasting_change_in_the_film_eV": -0.55}}}, "doubts": ["Some of these results are doubtful; see the notes after them."], "notes_on_the_results": {"doubts": ["At the lowest site in cell 1, in r²SCAN, r²SCAN+rVV10 and PBEsol, a hole lies in the film, or in a new bond between its anions.", "At the lowest site in cell 1, in HSE06 and DD-PBE0, much of the spin lies in the film, away from the guest.", "At the lowest site in cell 2, in r²SCAN, r²SCAN+rVV10 and PBEsol, a hole lies in the film, or in a new bond between its anions.", "At the lowest site in cell 2, in HSE06 and DD-PBE0, much of the spin lies in the film, away from the guest.", "At the lowest site in cell 2, the program questions the state or energy in r²SCAN, r²SCAN+rVV10 and PBEsol (unconfirmed_state)."]}, "run_times": ["further relaxations at one charge, in r²SCAN at the searches' cutoff, in our DFT code, 2 runs (105 atoms): 11,520 to 12,665 s each on 16 vCPUs (Intel Xeon).", "a stretch of the search for hops, in r²SCAN at the searches' cutoff, in our DFT code, 4 runs (105 atoms): 10,281 to 11,407 s each on 16 vCPUs (AMD EPYC, Intel Xeon).", "a stretch of the search for hops, in r²SCAN at the searches' cutoff, in our DFT code, 9 runs (105 atoms): 4 to 4,289 s each on one H100.", "searches for saddles and their ends with a learned potential, and not DFT, 6 runs (105 atoms): 595 to 712 s each on one shared H100.", "saddles from proposed paths, in r²SCAN at the searches' cutoff, in our DFT code, 3 runs (105 atoms): 509 to 907 s each on one H100.", "bands that could complete a lower chain, in r²SCAN at the searches' cutoff, in our DFT code (105 atoms): 138 s on one H100.", "single points in r²SCAN, with the search for lower states, in our DFT code, 9 runs (104 to 105 atoms): 320 to 4,047 s each on 8 vCPUs (AMD EPYC, AMD EPYC 9755, Intel Xeon).", "single points in r²SCAN, then r²SCAN+rVV10, then PBEsol, with the search for lower states, in our DFT code, 5 runs (105 atoms): 694 to 1,883 s each on 8 vCPUs (AMD EPYC, AMD EPYC 9755, Intel Xeon).", "single points in HSE06, then DD-PBE0, with the search for lower states, in our DFT code, 5 runs (105 atoms): 42 to 77 s each on one H100.", "relaxations of the film with the guest taken out, in r²SCAN at the searches' cutoff, in our DFT code, 3 runs (104 atoms): 435 to 1,316 s each on 4 vCPUs (AMD EPYC 9755)."]}